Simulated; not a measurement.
{"formula": "RhSnS4", "space_group": "C2/m", "property": "Bader charges", "method": {"name": "r²SCAN+rVV10, with Bader's analysis of the density", "program": "our DFT code", "known_error": "In our tests on over 100 crystals, our DFT code's and VASP's mean charges of an element differed by 0.01 e in the median, and by about 0.3 e at most, in perchlorates, where our DFT code's match a calculation with all the electrons."}, "notes": ["Sites are numbered by element in the order of the structure's list, and are given only where an element's atoms differ by 0.05 e or more.", "A Bader charge is not an oxidation state: in a salt it's usually smaller, and in an alloy it also counts how the atoms share the space.", "Our own script averages the atoms' charges, and gives any maximum of the density on a bond between two like atoms of a non-metal or metalloid to those atoms.", "Electrons between the atoms, as in an electride, count as an atom's unless the density has a maximum there.", "The values leave out spin–orbit coupling."], "values": {"mean_charges_e": {"Rh": 0.63, "Sn": 1.61, "S": -0.56}, "charges_of_unlike_sites_e": {"S1": -0.65, "S2": -0.47}, "mean_basin_volumes_Å3": {"Rh": 13.7, "Sn": 14.7, "S": 22.8}}, "structure": {"cell": {"a": 10.99, "b": 3.549, "c": 6.312, "beta": 103.25}, "sites": [["Rh", "2a", 0, 0, 0], ["Sn", "2d", 0, 0.5, 0.5], ["S", "4i", 0.1284, 0, 0.3554], ["S", "4i", 0.3804, 0, 0.1]], "relaxed_in": "r²SCAN+rVV10", "starting_structure": "a calculated one from the Alexandria database"}, "ground_state": {"method": "r²SCAN+rVV10", "program": "our DFT code", "energy_above_hull_meV_per_atom": 104, "magnetic_order": "none"}, "run_times": {"this_property": ["Our DFT code, r²SCAN+rVV10 single point with Bader charges (6 atoms, 784 k-points): 9 s on 16 vCPUs (AMD EPYC)."]}}